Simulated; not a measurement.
{"formula": "CaReBr6", "space_group": "R-3", "property": "magnetocrystalline anisotropy and orbital moments", "method": {"name": "r²SCAN with spin–orbit coupling, in the projected form, by second variation", "program": "dft", "known_error": "On insulators with first-row d³ or high-spin d⁵ ions in our tests, it missed the measured anisotropy by up to 0.35 meV per magnetic atom. On eight of those in the DFT code, second variation missed by up to 0.13 meV, which was half of that crystal's measured value, and gave the wrong sign for one with a tiny anisotropy. r²SCAN has no unique form for spins that can tilt. On 60 random magnets with small cells, in the DFT code but with older PAW data and coarser k-meshes, the spin–orbit part in its multicollinear form, which we trust less, differed from the projected form's by a median of 21%, and had the other sign for 6. In the projected form, second variation came within 10% of self-consistent runs for 56 of the 58 of those that had both."}, "notes": ["With so heavy an element, second variation can be a third off a self-consistent result.", "With 4d and 5d ions we have set three insulators against measurements, whose sizes are uncertain by a factor of two or three. For SrRu₂O₆ and NaOsO₃ r²SCAN gave the measured easy axis, but a smaller size, by up to about five times, or fifteen with canting left out. For (NH₄)₂ReF₆, with rubidium standing in for its ammonium, it gave about twice the size that a powder's susceptibility suggests, and the other sign.", "The anisotropy is for 0 K, and includes the dipolar energy. We haven't tested the orbital moments against measurements.", "The remaining notes are on the crystal's structure and ground state.", "Without a U, the gap in r²SCAN+rVV10 of a compound with moments on an open d shell can be several times too narrow.", "With spin–orbit coupling a gap in r²SCAN+rVV10 is usually too narrow, so it needn't be nearer the real one than the gap without.", "The magnetic orders were compared without spin–orbit coupling, which is strong on Re, and can change which is lowest.", "r²SCAN+rVV10 can choose the wrong magnetic order, or give one to a crystal that really has none."], "structure": {"cell": {"a": 6.622, "c": 18.353}, "sites": [["Ca", "3a", 0, 0, 0], ["Re", "3b", 0, 0, 0.5], ["Br", "18f", 0.0254, 0.3241, 0.4218]], "relaxed_in": "r²SCAN+rVV10", "starting_structure": "a calculated one from the Alexandria database"}, "values": {"anisotropy_constant_MJ_per_m3": -1.22, "anisotropy_energy_meV_per_magnetic_atom": -1.8, "easy_plane_at_right_angles_to": "[0.06 −0.24 1]", "direction_is_clear_of_the_known_error": true, "orbital_moments_μB": {"spins along [0.06 −0.24 1]": {"Re": -0.065, "Br": 0.011}, "spins along [1 0.18 −0.02]": {"Re": -0.061, "Br": 0.012}}}, "ground_state": {"method": "r²SCAN+rVV10", "program": "dft", "energy_above_hull_meV_per_atom": 38, "magnetic_order": "antiferromagnetic"}, "notes_on_the_results": {"notes": ["In the calculated order, spins are opposed in 2/3 of the Re–Re pairs at 6.62 Å and in 2/3 at 7.21 Å. The real crystal's pattern can be another.", "Spin–orbit coupling is added to the collinear state by second variation. In r²SCAN the spin moments within atomic spheres are Re ±1.94, Br ±0.04 μB. Without spin–orbit coupling, and on a rough k-mesh, the gap is about 1.6 eV.", "The spins lie in the plane at right angles to [0.06 −0.24 1]. Along [0.06 −0.24 1] they cost 1.77 meV per magnetic atom more, so K = −1.22 MJ/m³. Within the plane, [1 0.18 −0.02] is easier than [0.36 1 0.03] by 0.19 meV per magnetic atom. The order has less symmetry than the crystal, and this is for the domain whose spins are reversed by the shortest step along [110] and kept by that along b.", "In meV per magnetic atom, the energy along [1 0.18 −0.02] less that along [0.06 −0.24 1] is made of −1.78 from spin–orbit coupling in second variation and +0.00 from the dipolar fields between the atoms (without a sample's shape). Half the change in each element's spin–orbit energy is Ca +0.00, Re −1.57, Br −0.43. That splits what two elements cause together equally between them, and would add up to the first part if second order were exact.", "Orbital moments are means over a site's atoms, projected on orthogonalised (Löwdin) atomic orbitals, in second variation, and positive where parallel to the atom's spin.", "The dipolar part is summed over the spin density of the run without spin–orbit coupling. It leaves out each atom's field on itself, taking an atom to be all the points that lie nearest to it.", "In its projected form, r²SCAN sees the spin density only along the direction that is being tested, so a tilt of the spins away from that direction has no exchange field.", "The finest k-mesh has 192 points, with a smearing of 0.05 eV. The directions are compared by their free energies at that smearing. The PAW data and the cutoff, of 462 eV, are the defaults of the DFT code."]}, "run_times": {"this_property": ["r²SCAN single point (16 atoms, 24 k-points, spin-polarised): 27 s on 4 vCPUs (Intel Xeon).", "NumPy and SciPy, dipolar sum over the spin density: 15 s on 4 vCPUs (Intel Xeon).", "r²SCAN single point with force-theorem magnetic anisotropy, continued from the converged state, 2 runs (16 atoms, 24 k-points, spin-polarised): 77 s and 3.9 min (192-point k-mesh for the non-self-consistent bands) on 4 vCPUs (Intel Xeon).", "Together these used 24 vCPU-minutes."]}}